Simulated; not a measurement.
{"conductor": "NiAl (CsCl type)", "grain_boundary": "asymmetric 52.2° boundary (3 -4 0)/(2 -11 10) (Σ75)", "guest": "Al in place of Ni", "series": ["Al in place of Ni at the asymmetric 52.2° boundary (3 -4 0)/(2 -11 10) (Σ75) of NiAl (CsCl type)", "6.5 guests per nm² at the asymmetric 52.2° boundary (3 -4 0)/(2 -11 10) (Σ75) of NiAl (CsCl type)"], "method_of_the_energies": "Plane-wave PAW DFT in our DFT code, at 0 K, without vibrations or spin–orbit coupling. The periodic cell has 318 atoms, and two boundaries about 16 Å apart, which an inversion makes alike. r²SCAN relaxed its atoms (to 0.015 eV/Å, on a coarser mesh, and without the program's test for saddles) and its third vector. The energies are single points on a mesh of 18 k-points in the whole zone, in a single layer along the normal, with a Gaussian smearing of 0.15 eV extrapolated to none, and with the search for lower electronic states on. Those in PBEsol and RPBE are on r²SCAN's structures, scaled evenly to each method's own bulk volume. The plane waves fade out smoothly around 480 eV in r²SCAN, 450 eV in PBEsol and 450 eV in RPBE. The segregation energy is the mean cost of moving a guest to the boundary from the perfect crystal, so a negative one favours the boundary. In the perfect crystal the guest is the same antisite, which needn't be the way in which the crystal takes up that excess. That cell is fixed, and has 144 sites and 84 k-points. Any of the host's formula units that are gained or lost count at the bulk's energy. The clean boundary has the same cutoffs and k-points.", "method_of_the_resistance": "Landauer transmission at zero bias between two semi-infinite perfect crystals, from plane-wave PAW DFT in our DFT code, in r²SCAN, PBEsol and LAK (the meta-GGA of Lebeda, Aschebrock and Kümmel), all on one structure. The junction's potential comes from a slab of 474 atoms, with about 15 Å or more of each crystal, k-points that span 38 Å or more, a Gaussian smearing of 0.1 eV and no search for lower electronic states. Each crystal's potential comes from a bulk run of its own. The plane waves fade out smoothly around 480 eV in r²SCAN, 360 eV in PBEsol and 570 eV in LAK. The conductance per area, G, is averaged over the electrons' energies at 300 K, with the atoms at rest, and is summed over 50 inequivalent k-points in r²SCAN, on a fixed mesh of 12×8. With G₁ and G₂ the perfect crystals' ballistic conductances, the specific resistance is 1/G − (1/G₁ + 1/G₂)/2, a formula that takes the arriving electrons' directions to be randomised. 1 fΩ m² is 10⁻¹⁵ Ω m². The junction is one boundary of the periodic cell, cut midway to the next on each side, and not relaxed again. The program's second, refined self-consistent run was left out.", "structure_found_by": "The clean boundary is the lowest that r²SCAN relaxed after a search on learned potentials. Each of its repeats was given 8 guests. 4 independent searches, and one more from their best, made 12,912 trials on the learned NEP89 and PET-MAD-XS, many with annealing, that varied the guests' places and the host's atoms. The learned PET-MAD ranked the best, and another learned potential annealed the lowest again. r²SCAN relaxed 23 candidates, and this is the lowest that ended soundly, as the relaxation's mesh ranked them. No larger repeat was tried, and the search kept the boundary to a layer about 10 Å thick. The host could rebuild, so the added resistance includes any change of the host's own form, and the segregation energy any gain that the clean boundary's search had missed. A guest here is one more Al atom and one Ni atom fewer, on no fixed site.", "tests": "For three lone O and C atoms at such boundaries in Ru and Cu, finer meshes at the boundary changed the segregation energy by at most 0.025 eV (2.5%). A finer sum over k-points, with 15 Å of each crystal in place of 11, changed the added resistance by at most 3% of itself. Thicker grains weren't tested with a guest. Without one, grains about 1.7 times as thick changed the resistance by 7% in MoSi2, by 4% in Cu and by under 2% in seven other conductors. On 15 ordered grain boundaries in 11 conductors, 25 Å of each crystal in the slab changed the resistance by at most 0.5%. As a second code, SIESTA with TBtrans repeated 21 of our smaller general boundaries and faults in PBEsol, on the same structures and by the same formula. Of those, 9 had guests, and all were drawn at random. Our DFT code's whole resistance differed from SIESTA's by a median 0.9%, and by at most 19%.", "lab_check": "We found no usable measurement of what a known amount of an impurity adds to a boundary's resistance. On elemental metals' clean boundaries this method missed its lab check, as in earlier studies, since real polycrystals resisted up to several times as much. These energies haven't been compared with measurements.", "geometry": {"chosen": "At random, from the boundaries with unlike planes on the two sides that fit a small periodic cell, are turned by over 15° and lie over 10° from a symmetric one, leaving out those near Σ3 to Σ11. It stands for a general boundary, but isn't a draw from a real film's.", "lower grain": {"plane": "(3 -4 0)", "along_x": "[0 0 -1]"}, "upper grain": {"plane": "(2 -11 10)", "along_x": "[-1 -2 -2]"}, "disorientation_deg": 52.2, "that_smallest_equivalent_rotation's_axis_from_the_boundary's_normal_deg": 90, "sigma": 75, "largest_strain_of_either_grain_in_the_plane_percent": 0.0, "r²SCAN_lattice_constants_A": [2.864, 2.864, 2.864]}, "doubts": ["The added resistance includes any change of the host's own form, which wasn't told apart from the guests' effect.", "Some of these results are doubtful; see the notes after them."], "guests_per_nm2": 6.5, "Al_atoms_beyond_the_formula's_per_nm2": 13.0, "segregation_energy_eV": {"r²SCAN": -1.15, "PBEsol": -1.15, "RPBE": -1.06}, "resistance": {"r²SCAN": {"specific_resistance_fOhm_m2": 0.978, "conductance_per_fOhm_m2": 0.5131, "perfect_crystal's_ballistic_conductance_per_fOhm_m2": {"lower grain": 1.03, "upper grain": 1.04}, "percent_of_channels_reflected": {"lower grain": 50.0, "upper grain": 50.4}, "percent_that_must_reflect_for_want_of_a_channel_at_the_same_wavevector_of_this_cell": {"lower grain": 4.0, "upper grain": 4.0}, "change_in_the_resistance_on_every_other_k_point_percent": 0.2}, "PBEsol": {"specific_resistance_fOhm_m2": 0.932, "conductance_per_fOhm_m2": 0.5266, "perfect_crystal's_ballistic_conductance_per_fOhm_m2": {"lower grain": 1.03, "upper grain": 1.04}, "percent_of_channels_reflected": {"lower grain": 48.9, "upper grain": 49.3}, "percent_that_must_reflect_for_want_of_a_channel_at_the_same_wavevector_of_this_cell": {"lower grain": 3.0, "upper grain": 4.0}, "change_in_the_resistance_on_every_other_k_point_percent": 0.3}, "LAK": {"specific_resistance_fOhm_m2": 1.03, "conductance_per_fOhm_m2": 0.5008, "perfect_crystal's_ballistic_conductance_per_fOhm_m2": {"lower grain": 1.02, "upper grain": 1.04}, "percent_of_channels_reflected": {"lower grain": 51.1, "upper grain": 51.6}, "percent_that_must_reflect_for_want_of_a_channel_at_the_same_wavevector_of_this_cell": {"lower grain": 4.0, "upper grain": 5.0}, "change_in_the_resistance_on_every_other_k_point_percent": 0.5}}, "its_range_across_methods_as_percent_of_their_mean": 9.6, "resistivity_that_one_such_boundary_across_a_line_every_10_nm_would_add_uOhm_cm": {"r²SCAN": 9.78, "PBEsol": 9.32, "LAK": 10.3}, "the_clean_boundary": {"r²SCAN_energy_J_m2": 1.31, "specific_resistance_fOhm_m2": {"r²SCAN": 0.72, "PBEsol": 0.686, "LAK": 0.775}}, "added_resistance": {"fOhm_m2": {"r²SCAN": 0.259, "PBEsol": 0.246, "LAK": 0.251}, "as_percent_of_the_clean": {"r²SCAN": 35.9, "PBEsol": 35.9, "LAK": 32.4}, "agreement": "Every method has the resistance rise.", "fOhm_m2_on_every_other_k_point": {"r²SCAN": 0.257, "PBEsol": 0.246, "LAK": 0.251}}, "the_boundary": {"about": "In r²SCAN, against the perfect crystal with as many atoms, so that the excess volume and the changes in pairs include the change of composition. An atom is disturbed if its dozen or so nearest neighbours lie, as a root mean square, over 0.25 Å from their places on either side, where one of the wrong element counts as missing. A guest's neighbours reach to 1.25 times its shortest bond to another element, allowing for the atoms' sizes.", "the_guest_in_the_bulk": {"sort": "in an atom's place", "neighbours_A": [["Al", 2.6], ["Al", 2.6], ["Al", 2.6], ["Al", 2.6], ["Al", 2.6], ["Al", 2.6], ["Al", 2.6], ["Al", 2.6], ["Ni", 2.8], ["Ni", 2.8], ["Ni", 2.8], ["Ni", 2.8], ["Ni", 2.8], ["Ni", 2.8]], "Voronoi_volume_A3": 12.7}, "host's_atoms_gained_by_each_repeat": 4, "with_the_guests": {"repeat's_area_A2": 123.0, "excess_volume_A3_per_A2": 0.87, "disturbed_atoms_per_nm2": 80.5, "thickness_of_their_layer_A": 14.0, "change_in_pairs_within_2.67_A_per_nm2": {"Al–Al": 15.4, "Al–Ni": -60.2, "Ni–Ni": 4.9}, "shortest_distances_A": {"Al–Al": {"here": 2.51, "in_the_bulk": 2.86}, "Al–Ni": {"here": 2.27, "in_the_bulk": 2.48}, "Ni–Ni": {"here": 2.46, "in_the_bulk": 2.86}}, "roomiest_hole's_distance_to_its_atoms_A": {"here": 2.39, "in_the_bulk": 1.6}}, "clean": {"repeat's_area_A2": 123.0, "excess_volume_A3_per_A2": 0.28, "disturbed_atoms_per_nm2": 44.7, "thickness_of_their_layer_A": 6.8, "change_in_pairs_within_2.67_A_per_nm2": {"Al–Al": 7.3, "Al–Ni": -33.3, "Ni–Ni": 17.1}, "shortest_distances_A": {"Al–Al": {"here": 2.61, "in_the_bulk": 2.86}, "Al–Ni": {"here": 2.27, "in_the_bulk": 2.48}, "Ni–Ni": {"here": 2.38, "in_the_bulk": 2.86}}, "roomiest_hole's_distance_to_its_atoms_A": {"here": 2.07, "in_the_bulk": 1.6}}}, "structure": {"repeat_in_the_plane_A": [[8.5913, 0.0, 0.0], [-2.8638, 14.3188, 0.0]], "lower_crystal": {"fills_the_heights_below_A": -0.143, "vectors_A": [[-2.8638, 0.0, 0.0], [0.0, -14.3188, 0.0], [0.0, -4.0093, 0.5728]], "atoms_A": [["Ni", 1.432, -2.005, 0.286], ["Al", 0.0, 0.0, 0.0]]}, "atoms_between_A": [["Al", 2.876, 0.005, -0.019], ["Al", 0.0, 0.0, 0.0], ["Al", 5.715, -0.005, 0.019], ["Ni", 1.41, 12.309, 0.323], ["Ni", 4.309, 12.325, 0.336], ["Ni", -1.42, 12.33, 0.341], ["Al", 5.735, 10.319, 0.56], ["Al", -0.003, 10.309, 0.578], ["Al", 2.86, 10.329, 0.588], ["Ni", 4.278, 8.325, 0.791], ["Ni", 1.451, 8.297, 0.816], ["Ni", -1.436, 8.304, 0.842], ["Al", -0.008, 6.3, 1.142], ["Al", 5.701, 6.307, 1.183], ["Al", 2.901, 6.312, 1.202], ["Ni", 4.299, 4.271, 1.398], ["Ni", 1.45, 4.316, 1.417], ["Ni", 7.134, 4.294, 1.436], ["Al", 2.865, 2.283, 1.673], ["Al", -0.011, 2.296, 1.678], ["Al", 5.733, 2.267, 1.69], ["Ni", 1.428, 0.312, 1.98], ["Ni", 7.181, 0.277, 2.044], ["Ni", 4.277, 0.286, 2.061], ["Al", 2.863, 12.62, 2.321], ["Al", 5.756, 12.622, 2.354], ["Al", -0.026, 12.621, 2.36], ["Ni", 4.316, 10.611, 2.566], ["Ni", -1.433, 10.571, 2.566], ["Ni", 1.414, 10.611, 2.582], ["Al", 5.711, 8.552, 2.805], ["Al", 2.865, 8.567, 2.808], ["Al", 0.011, 8.593, 2.814], ["Ni", 1.38, 6.584, 3.151], ["Ni", 7.206, 6.585, 3.153], ["Al", 2.877, 4.622, 3.395], ["Al", 5.706, 4.61, 3.407], ["Al", -0.002, 4.571, 3.413], ["Ni", 1.438, 2.573, 3.652], ["Ni", 4.28, 2.593, 3.67], ["Ni", 7.162, 2.575, 3.679], ["Al", 5.727, 0.6, 4.035], ["Al", 0.045, 0.537, 4.039], ["Al", 2.825, 0.539, 4.042], ["Ni", 1.473, 12.931, 4.367], ["Ni", 4.26, 12.928, 4.393], ["Al", 2.856, 10.933, 4.543], ["Al", 5.797, 11.0, 4.555], ["Al", -0.04, 10.938, 4.57], ["Ni", 4.288, 8.986, 4.684], ["Ni", -1.399, 8.875, 4.788], ["Ni", 1.411, 8.884, 4.802], ["Al", 5.625, 6.865, 5.048], ["Al", 2.937, 6.886, 5.09], ["Al", 0.013, 6.898, 5.171], ["Ni", 4.266, 4.767, 5.372], ["Ni", 1.433, 4.893, 5.416], ["Ni", 7.162, 4.913, 5.428], ["Al", -0.009, 2.884, 5.643], ["Al", 2.834, 2.834, 5.646], ["Al", 5.732, 2.834, 5.687], ["Ni", 7.205, 0.88, 6.023], ["Ni", 4.268, 0.846, 6.057], ["Ni", 1.422, 0.892, 6.094], ["Al", -0.042, 13.196, 6.368], ["Al", 2.886, 13.219, 6.418], ["Al", 5.775, 13.197, 6.421], ["Ni", 1.374, 11.215, 6.501], ["Ni", 4.354, 11.186, 6.544], ["Al", 5.674, 9.2, 6.573], ["Al", 2.873, 9.241, 6.666], ["Ni", -1.39, 11.151, 6.674], ["Al", 0.032, 9.076, 6.898], ["Ni", 6.935, 7.127, 7.072], ["Ni", 1.676, 7.189, 7.164], ["Al", 5.673, 5.042, 7.327], ["Al", 2.843, 5.09, 7.383], ["Al", 0.004, 5.336, 7.434], ["Ni", 1.377, 3.18, 7.604], ["Ni", 4.18, 3.123, 7.641], ["Ni", 7.238, 3.182, 7.645], ["Al", 4.269, 7.22, 7.797], ["Al", 5.706, 1.22, 8.05], ["Al", 2.866, 1.097, 8.089], ["Al", 0.094, 1.256, 8.12], ["Al", 2.837, 11.385, 8.472], ["Al", 0.104, 11.387, 8.541], ["Ni", 1.618, 13.427, 8.629], ["Ni", 4.303, 9.43, 8.643], ["Al", 5.785, 11.315, 8.695], ["Ni", -1.451, 13.397, 8.723], ["Al", 6.69, 8.719, 8.833], ["Ni", 0.03, 7.441, 8.975], ["Al", 4.434, 13.629, 9.023], ["Al", 1.964, 8.842, 9.197], ["Ni", 4.196, 5.436, 9.525], ["Al", 5.625, 3.476, 9.565], ["Al", -0.096, 3.798, 9.598], ["Al", 6.666, 6.102, 9.612], ["Al", 2.659, 3.396, 9.624], ["Al", 1.764, 6.102, 9.773], ["Ni", 7.188, 1.66, 10.002], ["Al", 4.553, 7.752, 10.387], ["Al", 0.246, 14.05, 10.498], ["Ni", 1.376, 11.1, 10.578], ["Al", -0.16, 9.212, 10.705], ["Ni", 6.002, 9.792, 10.711], ["Al", 3.732, 10.376, 10.771], ["Al", -1.079, 11.706, 10.898], ["Ni", 5.194, 12.321, 10.956], ["Al", 0.548, 0.178, 10.962], ["Al", 2.812, 13.093, 11.01], ["Al", 4.987, 1.42, 11.414], ["Ni", 2.499, 1.932, 11.564], ["Ni", 1.522, 4.555, 11.646], ["Al", 0.078, 2.573, 11.785], ["Ni", 6.374, 3.376, 11.791], ["Al", 3.962, 3.993, 11.818], ["Ni", 5.441, 5.936, 11.872], ["Al", -0.781, 5.309, 11.954], ["Ni", 0.609, 7.284, 12.004], ["Al", 2.983, 6.62, 12.164], ["Al", 6.699, 8.023, 12.28], ["Al", 1.899, 9.373, 12.472], ["Ni", 4.339, 8.745, 12.54], ["Ni", 3.217, 11.453, 12.803], ["Al", 5.734, 10.766, 12.816], ["Al", 0.861, 12.053, 12.841], ["Ni", -1.481, 12.852, 12.953], ["Al", 4.753, 13.415, 13.093], ["Ni", 2.416, 14.058, 13.258], ["Al", 2.935, 0.405, 13.32], ["Ni", 0.591, 1.015, 13.466], ["Al", 6.749, 1.712, 13.534], ["Ni", 4.373, 2.378, 13.626], ["Al", 1.982, 3.062, 13.711], ["Ni", -0.426, 3.711, 13.835], ["Al", 5.8, 4.422, 13.88], ["Ni", 3.413, 5.041, 13.976], ["Al", 1.033, 5.719, 13.993], ["Ni", 7.25, 6.444, 14.058], ["Al", 4.836, 7.032, 14.2], ["Ni", 2.431, 7.758, 14.259], ["Al", 0.037, 8.439, 14.295], ["Ni", 6.213, 9.063, 14.532], ["Al", 3.82, 9.779, 14.637], ["Ni", 1.458, 10.436, 14.685], ["Al", -0.939, 11.096, 14.745], ["Ni", 5.266, 11.767, 14.927], ["Al", 2.88, 12.427, 15.011], ["Ni", 0.498, 13.084, 15.046], ["Al", -1.865, 13.739, 15.242], ["Ni", 7.212, 0.096, 15.298], ["Al", 4.802, 0.769, 15.421], ["Ni", 2.421, 1.442, 15.567], ["Al", 0.035, 2.109, 15.635], ["Ni", 6.208, 2.796, 15.71], ["Al", 3.831, 3.459, 15.807], ["Ni", 1.439, 4.104, 15.909], ["Al", -0.927, 4.793, 15.971], ["Ni", 5.271, 5.451, 16.05]], "upper_crystal": {"fills_the_heights_above_A": 16.098, "vectors_A": [[-8.5913, 0.0, 0.0], [2.8638, -14.3188, 0.0], [3.8184, 1.3364, 0.1909]], "atoms_A": [["Ni", -3.321, 5.451, 16.05], ["Al", -5.707, 6.119, 16.145]]}}, "notes_on_the_results": {"doubts": ["The disturbed atoms spread over 14 Å, which leaves on average only 2 Å of undisturbed crystal between one boundary and the next, so thicker grains may give other values.", "Of the clean boundary. In r²SCAN, PBEsol and LAK: a crystal's potential in the slab strays from its bulk's by over 0.15 eV somewhere, so the slab may be too short."]}, "run_times": ["search for the boundary's low forms, on the learned potentials NEP89, PET-MAD-XS and PET-MAD, 5 runs: 7,950 to 8,002 s each on 32 vCPUs (Intel Xeon).", "anneals by molecular dynamics, and relaxations with a learned potential, and not DFT, 3 runs (306 to 318 atoms): 353 to 432 s each on one shared H100.", "r²SCAN relaxation of a form of the boundary, in our DFT code, 23 runs (302 to 318 atoms): 12 to 20 s each on one H100.", "r²SCAN relaxation of the guest in the perfect crystal, in our DFT code (144 atoms): 10 s on one H100.", "r²SCAN single point of the perfect supercell, in our DFT code, 2 runs (144 atoms): 7 to 46 s each on one H200.", "r²SCAN single point of the guest in the perfect crystal, in our DFT code (144 atoms): 77 s on one H200.", "PBEsol relaxation of the bulk, in our DFT code (2 atoms): 6 s on 16 vCPUs (AMD EPYC).", "PBEsol single point of the guest in the perfect crystal, in our DFT code (144 atoms): 50 s on one H200.", "PBEsol single point of the perfect supercell, in our DFT code (144 atoms): 32 s on one H200.", "RPBE relaxation of the bulk, in our DFT code (2 atoms): 6 s on 16 vCPUs (AMD EPYC).", "RPBE single point of the guest in the perfect crystal, in our DFT code (144 atoms): 59 s on one H200.", "RPBE single point of the perfect supercell, in our DFT code (144 atoms): 28 s on one H100.", "r²SCAN single point of the bicrystal with its guests, in our DFT code (318 atoms): 76 s on one H100.", "r²SCAN single points of the grains' perfect crystals, in our DFT code (2 atoms): 12 s on one H200.", "PBEsol single point of the bicrystal with its guests, in our DFT code (318 atoms): 32 s on one H100.", "PBEsol single points of the grains' perfect crystals, in our DFT code (2 atoms): 15 s on one H100.", "RPBE single point of the bicrystal with its guests, in our DFT code (318 atoms): 32 s on one H100.", "RPBE single points of the grains' perfect crystals, in our DFT code (2 atoms): 15 s on one H200.", "r²SCAN single point of the bicrystal, in our DFT code (310 atoms): 66 s on one H200.", "PBEsol single point of the bicrystal, in our DFT code (310 atoms): 28 s on one H200.", "RPBE single point of the bicrystal, in our DFT code (310 atoms): 32 s on one H200.", "r²SCAN transmission in our DFT code (474 atoms): 313 s on one H100.", "PBEsol transmission in our DFT code (474 atoms): 255 s on one H100.", "LAK transmission in our DFT code (474 atoms): 766 s on one H100.", "r²SCAN transmission in our DFT code (470 atoms): 300 s on one H200.", "PBEsol transmission in our DFT code (470 atoms): 233 s on one H200.", "LAK transmission in our DFT code (470 atoms): 361 s on one H200."]}